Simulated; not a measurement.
{"formula": "SrNH", "space_group": "Pnma", "property": "point defect", "of": {"defect": "Sr vacancy"}, "method": {"name": "HSE06 supercell at one k-point, with the atoms held where r²SCAN left them after a search in PBEsol, and corrected for its size", "program": "VASP 6.6.1, with our DFT code for the band gap and the permittivities, and pydefect 0.10.1 for the correction"}, "notes": ["Charges from +2 to −2 were calculated, in a supercell of 72 atoms whose images lie 10.2 Å apart. There, at one mean-value k-point, away from Γ, VASP relaxed 16 defect structures with PBEsol, and then, with r²SCAN, the best at each charge that the defect held. A relaxation stops, often at its first step in the second functional, once it is predicted to gain under 4 meV more in the first or 8 meV in the second, and that gain is counted. One that runs out of steps may have up to 50 meV left. The size correction (after Kumagai and Oba) uses a static permittivity of 18 to 45 by axis.", "At a charge of 0 or above, the vacancy's holes can bond the anions around it in many ways. So further starting structures brought those anions together, or moved one towards the empty site. The most promising new structures, if any, were also relaxed in r²SCAN, and count where it finds them clearly lower. A still lower one isn't ruled out.", "Only the nearest neighbours are listed, so longer bonds may be left out.", "The remaining notes are on the crystal's structure and ground state.", "The gap in r²SCAN is typically 20 to 30% too narrow, by our tests."], "caution": "Some of these results are doubtful; see the notes after them.", "structure": {"cell": {"a": 7.535, "b": 3.945, "c": 5.6}, "sites": [["Sr", "4c", 0.1472, 0.25, 0.1918], ["N", "4c", 0.1156, 0.25, 0.7371], ["H", "4c", 0.018, 0.25, 0.6084]], "relaxed_in": "r²SCAN", "starting_structure": "a calculated one from the Materials Project"}, "values": {"host_band_gap_eV": 3.17, "stable_charges": null, "transition_levels": [{"charges": "+2/+1", "above_valence_band_eV": 0.77, "below_conduction_band_eV": 2.4}, {"charges": "+1/-2", "above_valence_band_eV": null, "below_conduction_band_eV": null}]}, "ground_state": {"method": "r²SCAN", "program": "our DFT code", "energy_above_hull_meV_per_atom": 0, "magnetic_order": "none"}, "notes_on_the_results": {"notes": ["VASP then ran HSE06 on five of the defect's structures and on the perfect cell, with the atoms held. Those are the states that were stable in r²SCAN or might become so, and the hybrid hasn't tested any other charge. The valence-band top is the perfect cell's highest level, moved by r²SCAN's step from its k-point to the true top, and the gap of 3.2 eV is HSE06's by our DFT code.", "The study in r²SCAN has these doubts. The closed shell at a charge of 0 came out unstable beside a stable open one, from whose structure it wasn't started. So a lower form or spin of it may have been missed, and its energy and levels aren't settled. The hybrid ran only on its structures, so a level beside a charge of 0 isn't settled here either.", "As the Fermi level rises through the gap, the defect's charge seems to go from +2 to +1, then −2. (+2/+1) lies 0.77 eV above the valence-band top and 2.40 eV below the conduction-band bottom. (+1/−2) isn't settled, and came out 1.43 eV above the valence-band top and 1.75 eV below the conduction-band bottom. It takes more than one electron at once (negative U), and there the charge 0 lies 0.71 eV higher and −1 lies 1.02 eV higher.", "Counting from the valence-band top, the study from r²SCAN's energies, in the same gap, has (+2/+1) at 0.78 eV; (+1/−2) at 1.33 eV. Not all of that study's levels are settled.", "At a charge of −2, its 3 nearest H (at first 2.53 to 2.59 Å away) move by 0.3 to 0.6 Å inwards, and its 6 nearest N (at first 2.56 to 3.06 Å away) move by 0.1 to 0.3 Å outwards. At a charge of +1, with one unpaired electron and 92% of the atoms' spin on two N, one N atom nearby moves 3.8 Å, into the empty site, and then has 1 N at 1.20 Å. At a charge of +2, one N atom nearby moves 3.0 Å, into the empty site, and then has 1 N at 1.13 Å.", "At a charge of +2, HSE06 leaves a force of 1.4 eV/Å, net of any in the perfect cell, on an atom, so that state might gain up to some tenths of an eV by relaxing.", "HSE06 often makes so wide a gap too narrow, by a few tenths of an eV or, in the widest, by over 2 eV, so levels may lie further from one edge or both than is given, and one just inside the true gap may be missed.", "The remaining notes are on the crystal's structure and ground state.", "Learned potentials relaxed some other structures of this formula and put them higher, and DFT didn't calculate them, so one may still be lower."], "on_the_method": {"known_error": "This sort of defect wasn't checked systematically, but donors' levels deeper than 0.1 eV were 0.3 eV from measured ones on average, and anion vacancies' 0.5 eV."}}, "run_times": {"this_property": ["Our DFT code, r²SCAN single point (12 atoms, 48 k-points): 6 s on 4 vCPUs (Intel Xeon).", "Our DFT code, HSE06 single point with band energies (12 atoms, 64 k-points, bands at 1 k-point): 32 s on 16 vCPUs (AMD EPYC).", "Our DFT code, r²SCAN single point with band energies (12 atoms, 108 k-points, bands at 4 k-points): 8 s on 4 vCPUs (Intel Xeon).", "Our DFT code, r²SCAN DFPT Γ-point phonons, permittivity and Born charges with their ground state (12 atoms, 96 k-points, further k-points of its own for the field's response): 24 s on 16 vCPUs (AMD EPYC).", "pydefect, finite-size charge corrections, 31 runs: 2 to 5 s each on 4 vCPUs, summing to 87 s.", "Its runs, timed or not, include those on the perfect crystal, and the semilocal search for the defect's structures."]}}